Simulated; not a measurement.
{"formula": "ZnGaAlO4", "space_group": "Imma", "property": "point defect", "of": {"defect": "interstitial H"}, "method": {"name": "HSE06 supercell at one k-point, with the atoms held where r²SCAN left them after a search in PBEsol, and corrected for its size", "program": "VASP 6.6.1, with our DFT code for the band gap and the permittivities, and pydefect 0.10.1 for the correction", "known_error": "Hydrogen's levels were 0.09 eV from measured ones on average in eight semiconductors, though in wide gaps it came out deep where a shallow state is also seen."}, "notes": ["Charges from +1 to −1 were calculated, in a supercell of 84 atoms whose images lie 10.0 Å apart. There, at one mean-value k-point, away from Γ, VASP relaxed twelve defect structures with PBEsol, and then, with r²SCAN, the best at each charge that the defect held. A relaxation stops, often at its first step in the second functional, once it is predicted to gain under 4 meV more in the first or 8 meV in the second, and that gain is counted. One that runs out of steps may have up to 50 meV left. The size correction (after Kumagai and Oba) uses a static permittivity of 9.4 to 9.7 by axis.", "Only its likeliest places were calculated, so a lower one may have been missed. Only the nearest neighbours are listed, so longer bonds may be left out.", "The remaining notes are on the crystal's structure and ground state.", "The gap in r²SCAN is typically 20 to 30% too narrow, by our tests."], "caution": "Some of these results are doubtful; see the notes after them.", "structure": {"cell": {"a": 5.76, "b": 5.835, "c": 8.22}, "sites": [["Zn", "4e", 0, 0.25, 0.6266], ["Ga", "4a", 0, 0, 0], ["Al", "4c", 0.25, 0.25, 0.25], ["O", "8h", 0, 0.0309, 0.2414], ["O", "8i", 0.2298, 0.25, 0.0176]], "relaxed_in": "r²SCAN", "starting_structure": "a calculated one from the Alexandria database"}, "values": {"host_band_gap_eV": 5.1, "stable_charges": [1, -1], "transition_levels": [{"charges": "+1/-1", "above_valence_band_eV": 4.38, "below_conduction_band_eV": 0.72}]}, "ground_state": {"method": "r²SCAN", "program": "our DFT code", "energy_above_hull_meV_per_atom": 8, "magnetic_order": "none"}, "notes_on_the_results": {"notes": ["VASP then ran HSE06 on three of the defect's structures and on the perfect cell, with the atoms held. Those are the states that were stable in r²SCAN or might become so, and the hybrid hasn't tested any other charge. The valence-band top is the perfect cell's highest level, moved by r²SCAN's step from its k-point to the true top, and the gap of 5.1 eV is HSE06's by our DFT code.", "As the Fermi level rises through the gap, the defect's charge goes from +1 to −1. (+1/−1) lies 4.38 eV above the valence-band top and 0.72 eV below the conduction-band bottom. It takes more than one electron at once (negative U), and there the charge 0 lies 0.67 eV higher by a hydrogen-like estimate.", "Counting from the valence-band top, the study from r²SCAN's energies, in the same gap, has (+1/−1) at 4.30 eV.", "At a charge of +1, it has 1 O at 0.97 Å. At a charge of −1, it has 2 Zn at 1.63 Å.", "HSE06 often makes so wide a gap too narrow, by a few tenths of an eV or, in the widest, by over 2 eV, so levels may lie further from one edge or both than is given, and one just inside the true gap may be missed."]}, "run_times": {"this_property": ["Our DFT code, r²SCAN single point (14 atoms, 4×4×4 k-mesh): 5 s on 4 vCPUs (Intel Xeon 6975P-C).", "Our DFT code, HSE06 single point with band energies (14 atoms, 48 k-points, bands at 2 k-points): 25 s on 16 vCPUs (Intel Xeon).", "Our DFT code, r²SCAN single point with band energies (14 atoms, 5×5×5 k-mesh, bands at 4 k-points): 9 s on 4 vCPUs (Intel Xeon 6975P-C).", "Our DFT code, r²SCAN DFPT Γ-point phonons, permittivity and Born charges with their ground state (14 atoms, 4×4×4 k-mesh, further k-points of its own for the field's response): 63 s on 4 vCPUs (Intel Xeon 6975P-C).", "pydefect, finite-size charge corrections, 14 runs: 2 to 3 s each on 4 vCPUs (AMD EPYC), summing to 30 s.", "Its runs, timed or not, include those on the perfect crystal, and the semilocal search for the defect's structures."]}}